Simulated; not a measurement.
{"formula": "V7Ge", "space_group": "I4/mmm", "property": "surface energy and work function", "of": {"face": "(1 1 0)", "terminations": ["4 V, with V3Ge at 1.50 Å beneath it as cut", "V3Ge, with 4 V at 1.50 Å beneath it as cut"]}, "method": {"name": "r²SCAN on a slab", "program": "dft"}, "notes": ["The cut breaks 49.9 V–V (2.55 to 3.01 Å) and 16.6 V–Ge (2.63 to 3.00 Å) bonds per nm², for the two new faces together.", "The slab's two sides differ, so its energy and stress are their means, and any pair of numbers is in the order of the terminations.", "The slab is bare and stoichiometric. A learned potential (PET-OMat) chose its cut and starting positions, from which r²SCAN relaxed it, with its middle held."], "caution": "Some of these results are doubtful; see the notes after them.", "structure": {"cell": {"a": 4.239, "c": 12.024}, "sites": [["V", "2a", 0, 0, 0], ["V", "4e", 0, 0, 0.2492], ["V", "8g", 0, 0.5, 0.1307], ["Ge", "2b", 0, 0, 0.5]], "relaxed_in": "r²SCAN", "starting_structure": "a calculated one from the Alexandria database", "slab": {"atoms": 64, "thickness_A": 12.0, "surface_cell": {"a": 6.71, "b": 10.84, "gamma": 97.4}}}, "values": {"mean_surface_energy_J_per_m2": null, "work_function_eV": null}, "ground_state": {"method": "r²SCAN", "program": "dft", "energy_above_hull_meV_per_atom": 55, "magnetic_order": "antiferromagnetic"}, "notes_on_the_results": {"notes": ["The slab, or the cell that it's set against, may not have kept the crystal's state of spins and orbitals. So its figures are unreliable, and none is given as a value.", "The remaining notes are on the crystal's structure and ground state.", "The crystal lies 55 meV per atom above another structure of this formula, one built by analogy with a form of V₆CrGe, in space group Pm-3.", "Only some starts reach its moments, and DFT often gives such a metal moments that the real one lacks, so this one's may not be real.", "In its magnetic order, a distortion strains the crystal by up to 0.6% and shifts atoms by up to 0.02 Å, which is averaged out in the structure that is given."], "on_the_method": {"known_error": "None applies, since it gives no value."}}, "run_times": {"this_property": ["The learned potential PET-OMat, first guess at the structure, which DFT may not use (16 atoms): 8 s on 4 vCPUs (AMD EPYC).", "The learned potential PET-OMat, screening and relaxations of candidate slabs, 3 runs (at most 96 atoms): from 47 s (1 face) to 3.0 min (11 faces) on 16 vCPUs, summing to 4.8 min.", "r²SCAN relaxation in a fixed cell, 4 runs (spin-polarised, cell with vacuum): from 2.3 min (32 atoms, 45 k-points, 5 steps) to 40 min (64 atoms, 30 k-points, 8 steps) on 16 vCPUs, summing to 64 min.", "r²SCAN single point, 8 runs (spin-polarised): from 72 s (16 atoms, 1,521 k-points) to 29 min (64 atoms, 45 k-points, cell with vacuum) on 16 vCPUs, summing to 71 min.", "Together these used 37 vCPU-hours.", "These runs were for 4 cuts of its faces together."]}}